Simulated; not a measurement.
{"formula": "N2BrCl", "space_group": "C2/c", "property": "spin–orbit splittings at the band edges", "method": {"name": "r²SCAN with spin–orbit coupling", "program": "dft", "known_error": "In our tests on 11 semiconductors with no atom heavier than tellurium, r²SCAN's split-off energies were typically 5% under the measured ones (in Carrier and Wei, arXiv:cond-mat/0403409), while its gaps are usually too narrow, and its spin splittings have had only one test against measurement (Sakano et al., arXiv:1205.3005)."}, "notes": ["The bands, and so the gap, were made self-consistent with spin–orbit coupling, with no atom moved.", "The crystal has an inversion, which with time reversal keeps every level twofold, so no band's spins are split.", "Coordinates of k are in the reciprocal axes of the conventional cell.", "The remaining notes are on the crystal's structure and ground state.", "The gap of a halide in r²SCAN+rVV10 is typically 25 to 35% too narrow, by our tests."], "structure": {"cell": {"a": 3.885, "b": 15.93, "c": 6.636, "beta": 95.38}, "sites": [["N", "8f", 0.1068, 0.0465, 0.8099], ["Br", "4c", 0.25, 0.25, 0], ["Cl", "4e", 0, 0.6539, 0.25]], "relaxed_in": "r²SCAN+rVV10", "starting_structure": "a calculated one from the Alexandria database"}, "values": {"r²SCAN_gap_without_the_coupling_eV": 2.28, "r²SCAN_gap_with_the_coupling_eV": 2.26, "valence_top_at": "Γ", "conduction_bottom_at": "near k = (0.53, 0, −0.24)", "valence_spin_splitting_meV": 0, "valence_spin_splitting_coefficient_α_eV_Å": 0, "conduction_spin_splitting_meV": 0, "conduction_spin_splitting_coefficient_α_eV_Å": 0}, "ground_state": {"method": "r²SCAN+rVV10", "program": "dft", "energy_above_hull_meV_per_atom": 18, "magnetic_order": "none"}, "notes_on_the_results": {"notes": ["Without the coupling, neither edge is a threefold level that lies clear of the other bands, so no split-off energy is given."]}, "run_times": {"this_property": ["r²SCAN single point, 2 runs (8 atoms): 4 s (48 k-points) and 8 s (200 k-points) on 4 vCPUs (AMD EPYC).", "r²SCAN single point with band energies, 2 runs (8 atoms, 48 k-points): 8 s (bands at 15 k-points) and 13 s (bands at 125 k-points) on 4 vCPUs (Intel Xeon).", "r²SCAN+SOC single point with band energies (8 atoms, 48 k-points, with a search for the band edges over many further k-points): 4 s on 16 vCPUs (AMD EPYC).", "Together these used 3.3 vCPU-minutes."]}}